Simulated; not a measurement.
{"formula": "La2SF4", "space_group": "R-3m", "property": "effective masses", "method": {"name": "r²SCAN without spin–orbit coupling or phonons, as the bare bands' conductivity masses, averaged over each edge's carriers at 300 K", "program": "The DFT code and BoltzTraP2 26.3.1"}, "notes": ["A carrier's mass is the harmonic mean over directions.", "The distance to the next band is the least at one k-point, among the states within 0.1 eV of the edge.", "A density-of-states mass gives the effective density of states at 300 K, and can lie under the conductivity mass where a band isn't parabolic.", "Spin–orbit coupling splits a degenerate valence top, and can make the holes' density-of-states mass lighter.", "Values are capped at 50 mₑ. A heavier mass is only rough, and the interpolation's noise can make it far too light.", "Coordinates of k are in the reciprocal axes of the conventional cell.", "The remaining notes are on the crystal's structure and ground state.", "The gap of a halide in r²SCAN is typically 25 to 35% too narrow, by our tests."], "caution": "Some of these results are doubtful; see the notes after them.", "structure": {"cell": {"a": 4.16, "c": 22.676}, "sites": [["La", "6c", 0, 0, 0.2455], ["S", "3a", 0, 0, 0], ["F", "6c", 0, 0, 0.1386], ["F", "6c", 0, 0, 0.429]], "relaxed_in": "r²SCAN", "starting_structure": "a calculated one, made by putting other elements into a structure from the Materials Project or the Crystallography Open Database and relaxing it with the learned potential PET-OMat"}, "values": {"electron_mass_mₑ": 4.2, "electron_masses_by_direction_mₑ": {"in the ab plane": 3.7, "along c": 5.7}, "electron_density_of_states_mass_mₑ": 3.4, "effective_density_of_conduction_states_at_300_K_per_cm3": 1.6e+20, "conduction_bottom_at": "zone-boundary point k = (0, 0, 1.5)", "distance_to_the_next_conduction_band_eV": 0.15, "hole_mass_mₑ": 1.9, "hole_masses_by_direction_mₑ": {"in the ab plane": 1.3, "along c": "over 50"}, "hole_density_of_states_mass_mₑ": 4.9, "effective_density_of_valence_states_at_300_K_per_cm3": 2.7e+20, "valence_top_at": "zone-boundary point k = (0, 0, 1.5)", "distance_to_the_next_valence_band_eV": 0.0}, "ground_state": {"method": "r²SCAN", "program": "dft", "energy_above_hull_meV_per_atom": 0, "magnetic_order": "none"}, "notes_on_the_results": {"notes": ["Holes, whose edge lies at the zone-boundary point k = (0, 0, 1.5): 1.28 mₑ in the ab plane and 110 along c, with a harmonic mean of 1.90. Their density-of-states mass, with all bands and valleys, is 4.86 mₑ. Two bands meet at the edge."], "on_the_method": {"known_error": "We have no test on bands as narrow as its electrons', whose masses depend strongly on the functional, and whose real carriers often hop as small polarons, while in our tests the holes' masses of nine semiconductors were 13% off HSE06's."}}, "run_times": {"this_property": ["r²SCAN single point with band energies, 3 runs (7 atoms, 100 k-points): from 6 s (bands at 58 k-points) to 22 s (bands at 196 k-points) on 4 vCPUs, summing to 36 s.", "r²SCAN single point with band energies, 2 runs (7 atoms, 100 k-points, bands at 320 k-points): 5 to 6 s each on 16 vCPUs (AMD EPYC).", "BoltzTraP2, band interpolation and Boltzmann transport (7 atoms, 10 bands, 340 irreducible k-points): 13 s on 4 vCPUs (AMD EPYC).", "Together these used 6.2 vCPU-minutes."]}}